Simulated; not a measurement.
{"material": "amorphous SiO₂/largely crystalline HfO₂ with an oxide layer of 50% Be and 50% Tm", "family": "dipole layers between amorphous silica and largely crystalline hafnia", "design": {"dopant": "Be", "codopant": "Tm", "share": 50}, "added_cations_1e14_per_cm2": {"Be": 3.63, "Tm": 3.63}, "method": "Learned potentials made this structure. NEP89 quenched the two films, and PET-MAD relaxed them, and then, with every mass set to 25 u, melted the middle of the stack at 5000 K, held it at 3200 K for 4.5 ps, cooled it to 1400 K in 9 ps and then to 100 K, and relaxed it. r²SCAN in our DFT code at 500 eV (PAW, Γ point, dipole correction) then relaxed it for up to 12 steps, towards 0.12 eV/Å. Atoms tagged 0 stayed where the potentials put them, and those tagged 2 moved as one body. The undoped stacks' and crystalline oxides' values were calculated beforehand in our DFT code, with the same PAW files. A threshold shift is the vacuum step of a blank, which is the same stack with a layer of HfO₂, less this stack's. The learned potential is poor for open 4f shells, so it melted Lu in place of Tm, and only the DFT relaxation tells the two apart. There Tm is trivalent, with its 4f electrons held in the core, so their levels are left out of the gap.", "check_against_measurements": "This method missed its check: for six elements, differences between mean shifts were 0.32 V off, where 0.25 was allowed and predicting no change gives 0.44. That supports a large change's direction, and not its size. The other quantities are unchecked. No measured shift was compared for Be. No measured shift was compared for Tm.", "limits": "There is no silicon channel, gate metal or fixed charge, and the layer was put at the interface by hand. The potentials have no explicit long-range electrostatics. PET-MAD's energies favour large dipoles more than r²SCAN's do, so it probably exaggerates differences between layers. The slab's free faces can set its gap. The melt's height is fixed by an assumed volume for each oxide, which the added thickness mostly repeats.", "note": "This is one small glass. Its step scatters from glass to glass by 0.6 to 1.2 V, depending on the layer, so only the mean of many is a prediction. A state's shares are as our DFT code divides it among the atoms, and another division would give other shares.", "caution": "Some of these results are doubtful; see the notes after them.", "zero_of_the_shifts": "The blank only adds HfO₂ to HfO₂, which should shift nothing, yet its vacuum step lies 0.26 ± 0.05 V from that of the stack with no layer, for an unknown cause. So the zero of these shifts is unsure by about that much, and those from the blank were mostly more negative than the measured ones. This layer's mean shift is negative from the blank and positive from the stack with no layer, so the calculation doesn't show which way it moves a threshold.", "threshold_shift_of_all_cells_V": {"mean": -0.06, "standard_error": 0.083, "cells": 127, "mean_from_the_stack_with_no_layer": 0.203}, "r2SCAN": {"vacuum_step_hafnia_less_silica_eV": -0.064, "slab_gap_eV": 3.595, "highest_filled_state_shares": {"O": 0.95, "Si": 0.0, "Hf": 0.05, "Be": 0.0, "Tm": 0.0}, "lowest_empty_state_shares": {"O": 0.6, "Si": 0.35, "Hf": 0.01, "Be": 0.01, "Tm": 0.03}, "threshold_shift_V": -1.52, "largest_force_left_eV_per_angstrom": 0.173, "dopants": {"Be": {"effective_coordination_number": 3.63, "oxygen_bond_angstrom": 1.611, "share_of_its_oxygens_on_Si": 0.23, "share_of_its_oxygens_on_Hf": 0.77}, "Tm": {"effective_coordination_number": 5.16, "oxygen_bond_angstrom": 2.211, "share_of_its_oxygens_on_Si": 0.53, "share_of_its_oxygens_on_Hf": 0.47}}, "Si_O_Si_bridges": 41, "oxygens_on_one_Si": 13, "O_O_bonds": 0}, "structure_from_the_learned_potentials": {"cell_angstrom": [10.5, 10.5, 28.0], "elements": "O O Si O O O O Si O O O Si O O O Si O Si Si O O O O O O O Si O Si Si O O O Si O O Si O Si O Si O O O O Si O O Si O Si O O O O Si O O Si O O Si Si O O Si Si O Si Si O O O Hf O Hf O Hf Hf Hf Hf Hf O O O O O Hf O O O O O O O Hf O Hf O Hf O Hf O O Hf O Hf O Hf O O O Hf O O O O Hf O O O O O Hf O Hf Hf O O O Hf O Hf O O O O Hf O Hf O O O O Be Tm O Be O O O Tm O Tm Tm O Be O Be O O O", "tags": "011101100111100111110100110110010101000001100110000011000111101100001101111222121222221211121211222122211122121111222122121211211211111122222121111111111111111111", "positions_angstrom": [[8.967, 6.445, 8.076], [3.504, 10.457, 11.951], [5.261, 5.159, 13.39], [4.585, 6.694, 9.737], [9.405, 0.626, 7.962], [8.103, 3.369, 16.5], [9.317, 5.269, 10.378], [9.169, 3.607, 6.207], [5.308, 5.463, 5.248], [7.266, 6.252, 12.234], [6.388, 4.032, 13.442], [8.528, 6.449, 11.319], [7.482, 1.446, 14.356], [7.286, 8.563, 7.84], [1.901, 3.538, 7.489], [2.614, 0.961, 12.85], [8.076, 10.351, 10.179], [1.981, 4.268, 8.915], [9.494, 10.331, 9.342], [3.003, 9.476, 9.651], [4.008, 9.13, 7.329], [3.575, 4.608, 9.006], [6.119, 5.39, 7.681], [0.86, 5.498, 8.749], [5.503, 9.316, 10.639], [1.386, 1.686, 12.086], [3.455, 10.267, 8.324], [7.121, 9.833, 12.628], [3.893, 9.231, 10.993], [6.698, 5.622, 6.129], [3.082, 10.198, 5.167], [0.221, 0.539, 10.111], [2.336, 0.606, 7.5], [0.439, 2.0, 10.808], [7.866, 4.524, 5.782], [2.043, 0.16, 14.118], [9.377, 0.523, 6.335], [7.292, 7.122, 5.773], [1.704, 3.716, 5.886], [3.676, 7.601, 5.033], [1.979, 0.696, 5.906], [2.18, 5.671, 11.231], [4.656, 5.341, 11.919], [3.804, 6.419, 7.213], [4.608, 0.813, 8.847], [3.748, 3.007, 14.534], [6.175, 1.288, 11.033], [8.884, 2.026, 5.883], [8.414, 7.812, 8.75], [9.402, 3.874, 7.792], [4.685, 5.792, 8.404], [0.396, 0.261, 5.758], [1.312, 3.199, 10.011], [2.408, 2.727, 17.767], [2.661, 4.949, 5.323], [9.754, 5.168, 8.697], [0.123, 4.007, 5.525], [5.364, 6.614, 14.156], [6.756, 10.215, 11.115], [3.578, 7.837, 11.721], [7.949, 7.533, 10.255], [7.172, 8.71, 6.206], [1.71, 3.475, 16.535], [5.996, 3.239, 9.237], [8.358, 9.813, 5.837], [4.127, 9.036, 5.712], [3.829, 6.07, 5.63], [2.122, 2.226, 5.33], [3.666, 6.308, 11.1], [5.526, 1.86, 9.642], [5.762, 9.239, 5.54], [9.724, 8.782, 8.94], [0.098, 3.448, 16.507], [5.707, 0.863, 18.959], [3.823, 1.526, 19.297], [3.949, 9.365, 21.432], [0.448, 5.484, 22.912], [2.196, 1.528, 22.535], [5.598, 8.238, 18.599], [7.444, 4.121, 21.442], [9.204, 4.536, 15.294], [2.197, 6.78, 22.54], [9.187, 5.531, 20.96], [7.449, 7.928, 22.967], [9.185, 0.28, 20.949], [0.447, 7.926, 22.963], [5.526, 2.832, 18.007], [0.447, 4.118, 21.437], [7.202, 9.608, 19.282], [10.41, 8.141, 15.177], [7.614, 4.086, 19.282], [5.7, 8.25, 21.151], [6.141, 5.35, 16.773], [2.196, 5.53, 20.957], [7.003, 6.735, 18.83], [0.869, 6.697, 16.369], [7.444, 2.676, 22.965], [7.446, 9.367, 21.432], [9.193, 3.004, 21.148], [9.238, 3.189, 18.332], [9.196, 8.25, 21.148], [0.446, 9.366, 21.434], [7.441, 0.234, 22.906], [0.479, 4.291, 19.239], [7.758, 6.874, 16.979], [0.482, 9.72, 19.315], [9.192, 1.53, 22.534], [5.695, 3.004, 21.151], [1.88, 0.806, 18.89], [5.698, 5.532, 20.958], [5.9, 0.293, 17.088], [9.332, 3.9, 13.446], [6.581, 1.952, 16.275], [10.153, 10.35, 16.486], [3.948, 0.231, 22.905], [2.198, 3.001, 21.145], [0.447, 2.674, 22.958], [1.454, 9.704, 15.725], [5.694, 0.281, 20.947], [3.947, 7.925, 22.962], [9.514, 5.798, 16.984], [2.197, 8.251, 21.148], [4.292, 6.62, 18.367], [5.698, 6.78, 22.545], [4.299, 9.539, 19.291], [5.844, 4.934, 18.697], [5.695, 1.526, 22.535], [8.724, 8.574, 17.336], [3.898, 4.256, 19.289], [0.439, 0.233, 22.905], [9.214, 10.305, 18.508], [10.483, 1.621, 18.682], [2.108, 5.427, 18.929], [2.23, 2.933, 15.12], [5.93, 7.971, 16.62], [7.946, 1.496, 18.279], [7.444, 5.484, 22.922], [9.196, 6.781, 22.544], [3.944, 2.673, 22.964], [3.947, 4.117, 21.439], [2.194, 0.278, 20.952], [2.228, 5.061, 16.746], [3.947, 5.483, 22.914], [0.393, 5.691, 14.489], [3.901, 2.835, 18.472], [7.038, 7.755, 13.709], [4.87, 2.401, 15.459], [7.627, 10.466, 14.031], [3.998, 4.613, 14.354], [9.759, 6.811, 12.392], [8.078, 9.288, 14.834], [0.433, 4.95, 12.233], [2.467, 7.853, 15.844], [7.782, 2.738, 12.635], [4.358, 6.528, 16.115], [9.541, 2.608, 11.251], [9.87, 6.951, 14.128], [2.373, 10.468, 17.212], [9.224, 9.168, 15.897], [8.35, 6.458, 14.828], [1.246, 7.007, 18.266], [3.656, 2.176, 13.155]]}, "structure_after_r2SCAN": {"cell_angstrom": [10.5, 10.5, 28.0], "elements": "O O Si O O O O Si O O O Si O O O Si O Si Si O O O O O O O Si O Si Si O O O Si O O Si O Si O Si O O O O Si O O Si O Si O O O O Si O O Si O O Si Si O O Si Si O Si Si O O O Hf O Hf O Hf Hf Hf Hf Hf O O O O O Hf O O O O O O O Hf O Hf O Hf O Hf O O Hf O Hf O Hf O O O Hf O O O O Hf O O O O O Hf O Hf Hf O O O Hf O Hf O O O O Hf O Hf O O O O Be Tm O Be O O O Tm O Tm Tm O Be O Be O O O", "tags": "011101100111100111110100110110010101000001100110000011000111101100001101111222121222221211121211222122211122121111222122121211211211111122222121111111111111111111", "positions_angstrom": [[8.967, 6.445, 8.076], [3.839, 10.518, 11.801], [5.757, 5.298, 13.069], [4.625, 6.774, 9.665], [9.405, 0.626, 7.962], [8.662, 3.162, 16.323], [9.296, 5.205, 10.351], [9.169, 3.607, 6.207], [5.308, 5.463, 5.248], [7.356, 6.24, 12.299], [6.676, 3.976, 13.094], [8.598, 6.415, 11.326], [7.894, 1.42, 14.125], [7.286, 8.563, 7.84], [1.901, 3.538, 7.489], [2.973, 1.027, 12.707], [8.289, 10.309, 10.255], [2.035, 4.302, 8.898], [9.631, 10.3, 9.314], [3.081, 9.43, 9.645], [4.008, 9.13, 7.329], [3.628, 4.61, 8.958], [6.119, 5.39, 7.681], [0.86, 5.498, 8.749], [5.688, 9.238, 10.539], [1.641, 1.6, 11.975], [3.455, 10.267, 8.324], [7.274, 9.756, 12.622], [4.078, 9.206, 10.921], [6.698, 5.622, 6.129], [3.082, 10.198, 5.167], [0.448, 0.464, 9.978], [2.336, 0.606, 7.5], [0.682, 1.913, 10.71], [7.866, 4.524, 5.782], [2.538, 0.219, 14.016], [9.377, 0.523, 6.335], [7.292, 7.122, 5.773], [1.704, 3.716, 5.886], [3.676, 7.601, 5.033], [1.979, 0.696, 5.906], [2.332, 5.704, 11.106], [4.846, 5.364, 11.746], [3.804, 6.419, 7.213], [4.608, 0.813, 8.847], [4.259, 3.041, 14.25], [6.343, 1.199, 10.96], [8.884, 2.026, 5.883], [8.414, 7.812, 8.75], [9.402, 3.874, 7.792], [4.685, 5.792, 8.404], [0.396, 0.261, 5.758], [1.492, 3.201, 10.005], [3.041, 2.575, 17.501], [2.661, 4.949, 5.323], [9.754, 5.168, 8.697], [0.123, 4.007, 5.525], [5.619, 6.711, 13.918], [6.911, 10.126, 11.103], [3.709, 7.866, 11.723], [8.005, 7.508, 10.271], [7.172, 8.71, 6.206], [2.282, 3.366, 16.337], [6.038, 3.193, 9.237], [8.358, 9.813, 5.837], [4.127, 9.036, 5.712], [3.829, 6.07, 5.63], [2.122, 2.226, 5.33], [3.802, 6.362, 11.065], [5.59, 1.807, 9.643], [5.762, 9.239, 5.54], [9.76, 8.75, 8.866], [0.669, 3.319, 16.309], [6.4, 0.831, 18.78], [4.478, 1.447, 19.088], [4.594, 9.246, 21.195], [1.092, 5.365, 22.674], [2.841, 1.409, 22.298], [6.216, 8.263, 18.211], [8.089, 4.002, 21.205], [9.719, 4.369, 15.147], [2.842, 6.662, 22.303], [9.832, 5.412, 20.723], [8.094, 7.81, 22.729], [9.83, 0.161, 20.711], [1.092, 7.807, 22.725], [6.118, 2.752, 17.746], [1.091, 3.999, 21.2], [7.814, 9.507, 19.038], [10.926, 8.034, 14.98], [8.212, 4.042, 19.04], [6.345, 8.131, 20.914], [6.754, 5.237, 16.559], [2.841, 5.411, 20.719], [7.512, 6.72, 18.619], [1.433, 6.583, 16.106], [8.089, 2.557, 22.727], [8.091, 9.248, 21.195], [9.838, 2.885, 20.911], [9.856, 3.077, 18.18], [9.841, 8.132, 20.911], [1.09, 9.247, 21.196], [8.086, 0.115, 22.669], [1.147, 4.199, 19.003], [8.428, 6.73, 16.862], [1.128, 9.605, 19.088], [9.837, 1.411, 22.297], [6.34, 2.885, 20.913], [2.548, 0.692, 18.66], [6.343, 5.414, 20.721], [6.52, 0.202, 16.888], [9.587, 3.843, 13.269], [7.028, 1.902, 16.017], [10.786, 10.241, 16.331], [4.593, 0.112, 22.668], [2.843, 2.882, 20.908], [1.092, 2.555, 22.72], [2.044, 9.595, 15.536], [6.339, 0.162, 20.709], [4.592, 7.806, 22.725], [10.105, 5.608, 16.814], [2.842, 8.132, 20.911], [4.883, 6.584, 18.093], [6.343, 6.661, 22.307], [4.921, 9.441, 19.052], [6.426, 4.889, 18.488], [6.34, 1.408, 22.298], [9.3, 8.475, 17.121], [4.494, 4.169, 19.032], [1.084, 0.114, 22.668], [9.858, 10.222, 18.342], [11.133, 1.509, 18.462], [2.731, 5.422, 18.708], [2.754, 2.934, 14.875], [6.616, 7.841, 16.196], [8.567, 1.413, 18.292], [8.088, 5.365, 22.685], [9.84, 6.662, 22.307], [4.588, 2.554, 22.727], [4.592, 3.998, 21.202], [2.839, 0.159, 20.715], [2.787, 4.959, 16.548], [4.592, 5.364, 22.677], [0.795, 5.59, 14.23], [4.509, 2.74, 18.244], [7.376, 7.826, 13.968], [5.337, 2.28, 15.129], [8.092, 10.453, 13.84], [4.56, 4.637, 14.209], [9.892, 6.772, 12.292], [8.72, 9.381, 14.642], [0.616, 4.907, 12.081], [3.017, 7.712, 15.583], [8.05, 2.659, 12.394], [4.862, 6.321, 15.871], [9.763, 2.496, 11.077], [10.233, 6.874, 13.996], [3.022, 10.304, 16.997], [9.825, 9.116, 15.71], [8.817, 6.377, 14.735], [1.786, 6.935, 17.989], [4.007, 2.285, 12.836]]}, "notes_on_the_results": {"known_limit": "Where our DFT code holds a lanthanide's 4f shell in the core, it uses pslibrary's PAW files with an added f projector. That projector was set by agreement with VASP, so a repeat in VASP isn't wholly independent. "}, "run_times": ["melt and quench of 2 cells with the learned potential PET-MAD, 64 runs (162 atoms): 2,083 to 5,245 s each on 4 vCPUs (AMD EPYC, Intel Xeon).", "r²SCAN relaxation in our DFT code, 128 runs (162 atoms): 116 to 1,040 s each on 16 vCPUs (AMD EPYC, Intel Xeon).", "HSE06 single point in our DFT code, 4 runs (162 atoms): 441 to 1,067 s each on 16 vCPUs (AMD EPYC, Intel Xeon)."]}